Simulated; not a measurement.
{"material": "amorphous SiO₂/largely crystalline HfO₂ with an oxide layer of 75% Ac and 25% Ce", "family": "dipole layers between amorphous silica and largely crystalline hafnia", "design": {"dopant": "Ac", "codopant": "Ce", "share": 25}, "added_cations_1e14_per_cm2": {"Ac": 5.44, "Ce": 1.81}, "method": "Learned potentials made this structure. NEP89 quenched the two films, and PET-MAD relaxed them, and then, with every mass set to 25 u, melted the middle of the stack at 5000 K, held it at 3200 K for 4.5 ps, cooled it to 1400 K in 9 ps and then to 100 K, and relaxed it. r²SCAN at 500 eV (PAW, Γ point, dipole correction) then relaxed it for up to 12 steps, towards 0.12 eV/Å. Atoms tagged 0 stayed where the potentials put them, and those tagged 2 moved as one body. The undoped stacks' and crystalline oxides' values were calculated beforehand in the DFT code, with the same PAW files. A threshold shift is the vacuum step of a blank, which is the same stack with a layer of HfO₂, less this stack's.", "check_against_measurements": "This method missed its check: for six elements, differences between mean shifts were 0.32 V off, where 0.25 was allowed and predicting no change gives 0.44. That supports a large change's direction, and not its size. The other quantities are unchecked. No measured shift was compared for Ac. No measured shift was compared for Ce.", "limits": "There is no silicon channel, gate metal or fixed charge, and the layer was put at the interface by hand. The potentials have no explicit long-range electrostatics. PET-MAD's energies favour large dipoles more than r²SCAN's do, so it probably exaggerates differences between layers. The slab's free faces can set its gap. The melt's height is fixed by an assumed volume for each oxide, which the added thickness mostly repeats.", "note": "This is one small glass. Its step scatters from glass to glass by 0.6 to 1.2 V, depending on the layer, so only the mean of many is a prediction. A state's shares are as the DFT code divides it among the atoms, and another division would give other shares.", "zero_of_the_shifts": "The blank only adds HfO₂ to HfO₂, which should shift nothing, yet its vacuum step lies 0.26 ± 0.05 V from that of the stack with no layer, for an unknown cause. So the zero of these shifts is unsure by about that much, and those from the blank were mostly more negative than the measured ones.", "threshold_shift_of_all_cells_V": {"mean": -0.518, "standard_error": 0.067, "cells": 126, "mean_from_the_stack_with_no_layer": -0.249}, "r2SCAN": {"vacuum_step_hafnia_less_silica_eV": 0.612, "slab_gap_eV": 1.641, "highest_filled_state_shares": {"Si": 0.0, "O": 0.93, "Hf": 0.05, "Ac": 0.0, "Ce": 0.02}, "lowest_empty_state_shares": {"Si": 0.0, "O": 0.04, "Hf": 0.0, "Ac": 0.0, "Ce": 0.96}, "threshold_shift_V": -2.464, "largest_force_left_eV_per_angstrom": 0.191, "dopants": {"Ac": {"effective_coordination_number": 4.79, "oxygen_bond_angstrom": 2.478, "share_of_its_oxygens_on_Si": 0.65, "share_of_its_oxygens_on_Hf": 0.52}, "Ce": {"effective_coordination_number": 4.25, "oxygen_bond_angstrom": 2.179, "share_of_its_oxygens_on_Si": 0.11, "share_of_its_oxygens_on_Hf": 1.0}}, "Si_O_Si_bridges": 40, "oxygens_on_one_Si": 16, "O_O_bonds": 0}, "structure_from_the_learned_potentials": {"cell_angstrom": [10.5, 10.5, 30.0], "elements": "Si Si Si O O O O O Si O O O O O O O O O Si O Si O O O Si O O O O O Si O Si O O Si Si O Si Si Si O O O Si O O O Si O O Si O Si Si O O O O O O O O Si O O O Si Si O Si Si Hf O O Hf Hf O Hf O O O O O O Hf O Hf O Hf Hf O O Hf Hf O O O O Hf O O Hf O O O O Hf Hf Hf O Hf O O O O O Hf O O O O O Hf O Hf Hf O Hf O O O Hf O Hf O O O O O Hf O O O O O O Ac O O Ac Ac Ce O O Ac O Ce O O Ac O O O Ac", "tags": "101000110010010110110100101010110101100011110110011011010001100101011000122122212221121222221212122211121121112211112121112121221111222221211121111111111111111111111", "positions_angstrom": [[3.074, 7.084, 13.46], [5.356, 6.507, 6.032], [5.429, 1.755, 9.371], [4.18, 5.397, 5.871], [1.628, 4.806, 5.799], [1.114, 8.47, 7.966], [4.488, 2.738, 10.266], [5.413, 7.852, 10.063], [8.049, 5.33, 6.244], [6.78, 2.412, 8.696], [2.308, 3.393, 11.716], [6.089, 2.103, 6.18], [2.906, 4.525, 8.095], [3.842, 1.145, 12.159], [0.042, 10.028, 6.167], [0.888, 0.046, 12.676], [1.892, 5.604, 10.359], [6.75, 5.894, 5.438], [3.131, 5.562, 9.319], [5.776, 5.423, 15.191], [1.043, 8.726, 6.374], [2.251, 8.276, 12.634], [2.514, 9.02, 5.814], [9.442, 9.755, 8.5], [0.691, 1.86, 9.615], [4.476, 9.098, 7.718], [2.169, 5.809, 13.789], [7.927, 3.803, 6.752], [8.676, 0.565, 12.773], [8.487, 1.21, 6.949], [1.117, 4.325, 10.999], [2.176, 1.362, 10.081], [0.017, 8.71, 9.124], [9.972, 9.674, 15.112], [3.513, 2.834, 6.158], [3.172, 2.175, 11.091], [10.161, 1.132, 12.428], [0.571, 7.324, 5.713], [4.574, 1.642, 6.531], [4.758, 7.742, 8.552], [5.458, 0.78, 12.127], [5.82, 9.833, 12.722], [5.916, 0.651, 10.482], [4.325, 6.849, 12.383], [0.358, 5.767, 6.152], [0.667, 3.458, 9.688], [10.108, 1.401, 10.775], [5.62, 6.753, 7.614], [9.351, 6.058, 8.678], [10.114, 8.271, 12.778], [8.82, 4.958, 9.669], [4.083, 9.208, 6.137], [4.527, 5.363, 10.181], [9.505, 8.327, 14.381], [9.804, 0.37, 7.371], [9.587, 7.442, 9.519], [4.896, 7.964, 5.412], [0.142, 5.61, 7.773], [4.504, 1.344, 8.136], [4.709, 3.492, 18.052], [9.959, 7.039, 15.211], [0.369, 1.413, 8.076], [4.37, 0.25, 5.713], [5.23, 6.508, 11.109], [9.456, 5.36, 5.417], [0.694, 9.124, 10.53], [3.315, 7.041, 8.718], [0.938, 9.008, 12.145], [7.05, 4.468, 15.2], [8.207, 6.273, 7.564], [3.06, 4.377, 6.472], [7.349, 2.369, 7.16], [5.902, 7.477, 19.236], [9.971, 5.085, 24.531], [6.474, 7.892, 24.587], [8.286, 10.372, 20.461], [1.225, 9.043, 24.156], [9.973, 10.335, 24.532], [8.222, 3.792, 24.16], [6.64, 3.781, 20.214], [1.223, 7.573, 22.765], [1.221, 5.048, 22.573], [2.972, 5.085, 24.527], [3.71, 7.633, 14.828], [7.02, 0.242, 15.588], [2.973, 1.209, 23.057], [4.346, 8.497, 19.924], [8.225, 9.042, 24.16], [6.47, 2.642, 24.587], [6.472, 1.206, 23.062], [1.222, 3.793, 24.155], [8.22, 2.321, 22.774], [1.294, 2.345, 19.067], [2.974, 6.459, 23.057], [8.339, 5.052, 20.297], [4.731, 10.298, 22.574], [8.128, 8.546, 16.842], [2.974, 7.895, 24.582], [4.728, 5.049, 22.575], [4.723, 3.792, 24.157], [2.954, 0.646, 20.332], [10.194, 4.071, 20.325], [0.859, 0.255, 19.632], [8.224, 7.572, 22.771], [2.826, 5.942, 21.005], [0.811, 3.541, 16.321], [8.222, 5.046, 22.577], [8.759, 6.687, 17.133], [1.702, 4.194, 20.72], [7.667, 1.702, 14.487], [4.726, 7.573, 22.769], [9.971, 1.206, 23.06], [4.634, 5.886, 18.995], [6.407, 6.245, 20.959], [2.989, 1.274, 16.934], [5.126, 0.963, 18.777], [8.222, 10.296, 22.577], [8.846, 10.434, 16.864], [6.472, 5.083, 24.534], [10.408, 6.108, 17.955], [3.468, 3.266, 20.558], [9.808, 6.505, 20.944], [1.221, 10.298, 22.573], [3.399, 2.041, 18.664], [9.976, 7.894, 24.583], [4.903, 10.275, 20.418], [4.727, 9.043, 24.158], [1.221, 2.322, 22.766], [0.154, 3.93, 18.2], [6.713, 2.991, 15.829], [7.867, 3.969, 13.817], [9.194, 1.65, 15.752], [6.474, 6.456, 23.061], [4.724, 2.323, 22.768], [9.972, 6.458, 23.059], [6.473, 10.333, 24.536], [2.974, 10.335, 24.526], [1.806, 8.981, 19.13], [2.971, 2.645, 24.581], [6.56, 0.997, 20.998], [4.871, 4.734, 20.528], [6.797, 9.12, 20.006], [9.973, 2.644, 24.584], [9.956, 1.068, 20.906], [5.443, 7.53, 17.244], [7.75, 6.395, 18.819], [7.933, 8.212, 13.912], [3.941, 5.646, 16.797], [0.013, 2.354, 13.382], [8.294, 5.16, 15.973], [1.186, 1.165, 15.591], [0.074, 4.779, 14.388], [0.932, 7.379, 19.823], [10.367, 4.669, 11.921], [0.171, 0.264, 17.67], [5.879, 8.627, 15.258], [8.588, 3.835, 18.442], [6.735, 2.541, 18.343], [9.887, 9.207, 19.889], [6.745, 6.187, 11.537], [7.888, 3.959, 11.4], [8.058, 0.731, 18.548], [1.836, 4.922, 18.856], [6.313, 1.965, 12.795], [7.663, 8.772, 11.647]]}, "structure_after_r2SCAN": {"cell_angstrom": [10.5, 10.5, 30.0], "elements": "Si Si Si O O O O O Si O O O O O O O O O Si O Si O O O Si O O O O O Si O Si O O Si Si O Si Si Si O O O Si O O O Si O O Si O Si Si O O O O O O O O Si O O O Si Si O Si Si Hf O O Hf Hf O Hf O O O O O O Hf O Hf O Hf Hf O O Hf Hf O O O O Hf O O Hf O O O O Hf Hf Hf O Hf O O O O O Hf O O O O O Hf O Hf Hf O Hf O O O Hf O Hf O O O O O Hf O O O O O O Ac O O Ac Ac Ce O O Ac O Ce O O Ac O O O Ac", "tags": "101000110010010110110100101010110101100011110110011011010001100101011000122122212221121222221212122211121121112211112121112121221111222221211121111111111111111111111", "positions_angstrom": [[3.1, 7.173, 13.446], [5.356, 6.507, 6.032], [5.424, 1.752, 9.382], [4.18, 5.397, 5.871], [1.628, 4.806, 5.799], [1.114, 8.47, 7.966], [4.475, 2.747, 10.248], [5.419, 7.819, 10.042], [8.049, 5.33, 6.244], [6.78, 2.412, 8.696], [2.296, 3.353, 11.764], [6.089, 2.103, 6.18], [2.906, 4.525, 8.095], [3.92, 1.205, 12.208], [0.042, 10.028, 6.167], [0.818, 0.117, 12.542], [1.912, 5.596, 10.37], [6.75, 5.894, 5.438], [3.131, 5.562, 9.319], [5.507, 5.032, 14.843], [1.043, 8.726, 6.374], [2.251, 8.4, 12.691], [2.514, 9.02, 5.814], [9.442, 9.755, 8.5], [0.735, 1.859, 9.589], [4.476, 9.098, 7.718], [2.206, 5.898, 13.819], [7.927, 3.803, 6.752], [8.578, 0.169, 12.41], [8.487, 1.21, 6.949], [1.146, 4.312, 11.006], [2.198, 1.34, 10.107], [0.017, 8.71, 9.124], [10.034, 9.736, 14.845], [3.513, 2.834, 6.158], [3.197, 2.164, 11.119], [9.939, 0.963, 12.188], [0.571, 7.324, 5.713], [4.574, 1.642, 6.531], [4.758, 7.742, 8.552], [5.534, 0.771, 12.148], [5.774, 9.808, 12.735], [5.891, 0.637, 10.469], [4.241, 6.87, 12.285], [0.358, 5.767, 6.152], [0.743, 3.453, 9.676], [10.044, 1.373, 10.594], [5.62, 6.753, 7.614], [9.351, 6.058, 8.678], [10.106, 8.232, 12.653], [8.865, 4.931, 9.642], [4.083, 9.208, 6.137], [4.529, 5.328, 10.135], [9.486, 8.351, 14.241], [9.804, 0.37, 7.371], [9.585, 7.445, 9.501], [4.896, 7.964, 5.412], [0.142, 5.61, 7.773], [4.504, 1.344, 8.136], [4.918, 3.248, 18.012], [10.027, 7.106, 15.091], [0.369, 1.413, 8.076], [4.37, 0.25, 5.713], [5.204, 6.461, 11.092], [9.456, 5.36, 5.417], [0.764, 9.115, 10.48], [3.315, 7.041, 8.718], [0.923, 9.031, 12.107], [6.96, 4.441, 15.038], [8.207, 6.273, 7.564], [3.06, 4.377, 6.472], [7.349, 2.369, 7.16], [6.091, 7.184, 18.993], [10.198, 4.745, 24.222], [6.701, 7.552, 24.277], [8.511, 10.078, 20.171], [1.451, 8.703, 23.846], [10.2, 9.995, 24.223], [8.448, 3.452, 23.851], [6.857, 3.503, 19.945], [1.45, 7.233, 22.456], [1.448, 4.709, 22.264], [3.198, 4.745, 24.218], [3.805, 7.726, 14.779], [7.352, 0.354, 15.513], [3.2, 0.869, 22.748], [4.538, 8.221, 19.659], [8.451, 8.702, 23.851], [6.696, 2.302, 24.278], [6.698, 0.866, 22.753], [1.449, 3.453, 23.846], [8.447, 1.982, 22.464], [1.528, 2.127, 18.746], [3.2, 6.119, 22.748], [8.527, 4.772, 20.014], [4.958, 9.958, 22.265], [8.301, 8.592, 16.742], [3.2, 7.555, 24.273], [4.955, 4.709, 22.266], [4.95, 3.453, 23.848], [3.159, 0.333, 19.984], [10.35, 3.749, 19.996], [1.094, -0.037, 19.313], [8.45, 7.232, 22.462], [3.056, 5.609, 20.702], [1.161, 3.496, 16.028], [8.448, 4.706, 22.268], [8.847, 6.705, 16.957], [1.864, 3.867, 20.417], [8.018, 1.834, 14.395], [4.952, 7.233, 22.46], [10.197, 0.867, 22.75], [4.778, 5.661, 18.681], [6.567, 5.927, 20.66], [3.296, 1.112, 16.573], [5.343, 0.633, 18.416], [8.449, 9.957, 22.268], [9.105, 10.411, 16.673], [6.699, 4.743, 24.225], [10.542, 5.839, 17.505], [3.622, 2.944, 20.305], [10.076, 6.188, 20.639], [1.448, 9.958, 22.264], [3.621, 1.75, 18.388], [10.202, 7.554, 24.274], [5.139, 9.988, 20.102], [4.953, 8.703, 23.848], [1.447, 1.982, 22.456], [0.309, 3.73, 17.882], [6.915, 2.956, 15.74], [7.928, 4.008, 13.757], [9.49, 1.775, 15.757], [6.701, 6.116, 22.752], [4.95, 1.984, 22.458], [10.199, 6.118, 22.749], [6.7, 9.993, 24.226], [3.201, 9.996, 24.216], [2.013, 8.645, 18.758], [3.197, 2.305, 24.272], [6.782, 0.71, 20.692], [5.012, 4.434, 20.164], [6.995, 8.878, 19.657], [10.2, 2.304, 24.275], [10.213, 0.748, 20.609], [5.778, 7.282, 16.988], [8.028, 6.262, 18.683], [7.9, 8.195, 13.895], [3.908, 5.629, 16.492], [-0.686, 2.248, 13.143], [8.008, 5.404, 15.791], [1.423, 1.121, 15.312], [0.077, 4.866, 14.371], [1.167, 7.064, 19.523], [10.412, 4.661, 11.926], [0.499, 0.068, 17.363], [5.919, 8.926, 15.352], [8.737, 3.691, 18.109], [6.935, 2.324, 18.094], [10.107, 8.92, 19.533], [6.698, 6.114, 11.527], [7.889, 3.873, 11.382], [8.357, 0.63, 18.39], [1.94, 4.75, 18.614], [6.481, 1.93, 12.742], [7.594, 8.63, 11.586]]}, "run_times": ["melt and quench of 2 cells with the learned potential PET-MAD, 64 runs (165 atoms): 2,107 to 7,137 s each on 4 vCPUs (AMD EPYC, Intel Xeon).", "r²SCAN relaxation, 128 runs (165 atoms): 450 to 18,720 s each on 16 vCPUs (AMD EPYC, Intel Xeon).", "HSE06 single point, 4 runs (165 atoms): 809 to 3,202 s each on 16 vCPUs (AMD EPYC, Intel Xeon)."]}